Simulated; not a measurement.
{"material": "I4/mcm W₂B(101) on C2/m NbAs₂(10-1)", "family": "joints between two conductors", "design": {"substrate": "NbAs2", "film": "W2B", "fit": 1}, "method": "One abrupt interface between two stoichiometric slabs in vacuum, at 0 K, with the film strained to the substrate. Indices are on the axes of each space group's standard setting. Each crystal was relaxed beforehand in r²SCAN+rVV10 in VASP. The learned potential PET-MAD ranked its faces and endings, and with D3 chose the arrangement, and but for magnetic metals and some other magnets set the film's thinning and inner displacements and each slab's far face, which DFT holds as they are. r²SCAN+rVV10 in our DFT code (PAW, 480 eV, dipole correction) relaxed up to 6 Å on each side of the interface, and the same atoms of each slab alone, for up to three pairs of endings. The values are those of the pair with the highest work of separation less the cost of its two cuts, which is the potential's less what the bare slabs gain in DFT.", "check_against_measurements": {"summary": "The works were compared with published values for 30 pairs. The 6 pairs of solid elements, whose values rest on estimated surface energies, were 0.27 J/m² off (root mean square), but the 24 of a metal on a carbide, nitride or boride, mostly measured as liquid drops and then raised by 28% (the median by which the solid metals' calculated surface energies exceed their liquids' measured surface tensions), were 1.3 J/m² too high on average, and their differences hardly beat predicting none (1.15 against 1.26 J/m²). The work functions of 41 faces, nearly all of elements, were 0.31 eV off, and 0.11 eV too low on average. Works between other compounds, and the distance, are unchecked. About a fifth of the library was added after this comparison: most of its magnets, ordered alloys and semimetals, every crystal of over 24 atoms, and those with Pr, Nd or a noble gas.", "properties": {"work of separation": {"bar": "missed, with an error in a change of 1.18 J/m², against a bar of 0.45 and 1.44 for predicting no change", "least_change_taken_as_resolved": "1.45 J/m²"}, "contact potential": {"bar": "missed, with an error in a change of 0.41 eV, against a bar of 0.30 and 0.82 for predicting no change", "least_change_taken_as_resolved": "0.45 eV"}}}, "warnings": ["Nothing tests how far the two crystals would react in time, or whether this interface could be grown. Other faces, endings or oxygen contents can give very different values."], "caution": "Some of these results are doubtful; see the notes after them.", "substrate": {"formula": "NbAs2", "space_group": "C2/m", "lattice_lengths_A": [9.362, 3.405, 7.82], "face": "(10-1)", "cells_in_the_ending": 1, "outer_planes_before_relaxing": "As, As at 0.6 Å, Nb at 1.2 Å, Nb at 1.7 Å", "on_the_relaxed_bare_face": "each element's outermost atom lies at a depth of 0.0 Å for As and 1.2 Å for Nb", "bare_work_function_eV": 5.1}, "film": {"formula": "W2B", "space_group": "I4/mcm", "lattice_lengths_A": [5.542, 5.542, 4.753], "face": "(101)", "cells_in_the_ending": 1, "outer_planes_before_relaxing": "WB, W at 0.6 Å, WB at 1.9 Å, W at 2.4 Å", "on_the_relaxed_bare_face": "each element's outermost atom lies at a depth of 0.0 Å for W and 0.0 Å for B", "note": "The lattice lengths are the unstrained crystal's, and the bare levels the strained film's.", "bare_work_function_eV": 4.44}, "fit": "6 cells of W₂B(101) on 4 of NbAs₂(10-1), with [31-3] along [121], in 119.3 Å² and 222 atoms; the film is strained by +0.1% and −1.8% in the plane and +0.8% along its normal", "values": {"work_of_separation_J_per_m2": 2.96, "shortest_distance_across_A": 2.35, "contact_potential_eV": -0.66}, "standard_errors": {}, "definitions": {"work_of_separation_J_per_m2": "The energy to part the interface into two relaxed slabs, with the film still strained.", "shortest_distance_across_A": "The shortest distance between an atom of the substrate and one of the film.", "contact_potential_eV": "The film's work function less the substrate's, on the bare faces that join."}, "search": ["the learned potential PET-MAD, with D3's dispersion, relaxed 32 placings, and has a work of separation of 3.27 J/m² for this one", "NbAs₂ ends, before relaxing and in one cell of its face, in As, As at 0.6 Å, Nb at 1.2 Å, Nb at 1.7 Å", "W₂B ends, before relaxing and in one cell of its face, in WB, W at 0.6 Å, WB at 1.9 Å, W at 2.4 Å"], "other_endings": [], "bonding": "shortest distance across 2.35 Å (B–As, the film's atom first); contacts within 1.17 times their covalent radii and 0.7 Å of both atoms' shortest: B–As 0.8 per nm² at 2.35 Å, W–As 19.3 per nm² at 2.40–3.14 Å, B–Nb 0.8 per nm² at 2.68 Å, W–Nb 3.4 per nm² at 2.75–2.92 Å", "structure": {"cell_A": [[6.809, 8.761, 0.0], [-6.809, 8.761, 0.0], [0.0, 0.0, 40.32]], "symbols": "As As Nb Nb As As As As Nb Nb As As As As Nb Nb As As As As Nb Nb As As As As Nb Nb As As As As Nb Nb As As As As Nb Nb As As As As Nb Nb As As As As Nb Nb As As As As Nb Nb As As As As Nb Nb As As As As Nb Nb As As As As Nb Nb As As As As Nb Nb As As As As Nb Nb As As As As Nb Nb As As W B W W B W W B W W B W W B W W B W W B W W B W W B W W B W W B W W B W W B W W B W W B W W B W W B W W B W W B W W B W W B W W B W W B W W B W W B W W B W W B W W B W W B W W B W W B W W B W W B W W B W W B W W B W W B W W B W W B W W B W W B W W B W", "substrate_atoms": 96, "positions_from_the_learned_potential_A": [[3.41, 8.43, 7.05], [-0.0, 12.08, 7.53], [-1.71, 10.2, 8.2], [5.11, 7.22, 8.72], [3.41, 5.17, 9.08], [-0.0, 8.92, 9.91], [-1.7, 11.4, 10.58], [-1.7, 15.12, 11.23], [-0.0, 13.14, 11.72], [-3.4, 10.14, 12.3], [5.11, 8.16, 12.83], [-1.7, 11.88, 13.48], [3.4, 5.56, 14.2], [-0.0, 9.28, 14.84], [5.11, 7.31, 15.37], [-1.7, 13.05, 15.94], [-3.38, 11.08, 16.51], [-0.01, 14.76, 17.06], [5.09, 8.63, 17.66], [-1.67, 12.2, 18.58], [0.06, 10.19, 18.88], [3.44, 7.25, 19.35], [-1.58, 14.16, 20.11], [-1.45, 9.25, 20.63], [0.0, 8.43, 7.05], [-3.4, 12.08, 7.53], [-5.11, 10.2, 8.2], [1.7, 7.22, 8.72], [0.0, 5.17, 9.08], [-3.41, 8.92, 9.91], [1.7, 2.64, 10.58], [1.7, 6.36, 11.23], [-3.41, 13.14, 11.72], [0.0, 1.38, 12.3], [1.7, 8.16, 12.83], [1.7, 3.12, 13.48], [0.0, 5.56, 14.2], [-3.4, 9.28, 14.84], [1.7, 7.31, 15.37], [1.71, 4.32, 15.95], [0.01, 2.36, 16.47], [3.42, 5.97, 17.07], [1.68, 8.47, 17.71], [1.76, 3.42, 18.5], [-3.44, 10.22, 19.09], [0.06, 7.16, 19.7], [1.77, 5.23, 20.22], [-5.28, 9.1, 20.84], [0.0, 17.19, 7.05], [3.4, 12.08, 7.53], [1.7, 10.2, 8.2], [-5.11, 7.22, 8.72], [0.0, 13.93, 9.08], [3.4, 8.92, 9.91], [1.7, 11.4, 10.58], [1.7, 15.12, 11.23], [3.4, 13.14, 11.72], [0.0, 10.14, 12.3], [-5.11, 8.16, 12.83], [1.7, 11.88, 13.48], [0.0, 14.32, 14.2], [3.4, 9.28, 14.84], [-5.11, 7.31, 15.37], [1.7, 13.09, 15.93], [-0.01, 11.09, 16.41], [-3.41, 6.09, 17.18], [-5.04, 8.59, 17.79], [1.65, 12.23, 18.48], [3.39, 10.29, 18.8], [-0.03, 16.13, 19.29], [1.63, 14.11, 20.06], [1.84, 9.04, 20.41], [-3.4, 8.43, 7.05], [-0.0, 3.32, 7.53], [5.1, 10.2, 8.2], [-1.7, 7.22, 8.72], [-3.4, 5.17, 9.08], [-0.0, 0.16, 9.91], [-1.7, 2.64, 10.58], [-1.7, 6.36, 11.23], [-0.0, 4.38, 11.72], [3.4, 10.14, 12.3], [-1.7, 8.16, 12.83], [-1.7, 3.12, 13.48], [-3.4, 5.56, 14.2], [-0.0, 0.52, 14.84], [-1.7, 7.31, 15.37], [-1.69, 4.36, 15.96], [3.41, 11.15, 16.37], [0.01, 6.06, 17.17], [-1.72, 8.38, 17.91], [-1.69, 3.51, 18.54], [0.01, 1.54, 18.98], [-3.54, 7.3, 19.81], [-1.84, 4.65, 20.9], [4.93, 9.12, 20.43], [-4.44, 8.58, 33.27], [-4.32, 10.85, 33.12], [0.19, 1.54, 32.86], [1.36, 3.57, 31.68], [-3.17, 11.7, 31.28], [-4.28, 9.67, 31.01], [0.27, 1.56, 29.78], [5.98, 8.28, 29.49], [2.56, 3.33, 29.21], [-4.21, 9.75, 27.97], [-6.47, 9.19, 27.68], [0.36, 2.77, 27.39], [-4.18, 12.14, 26.15], [-5.31, 10.09, 25.89], [6.06, 9.55, 25.57], [0.47, 2.82, 24.31], [-4.08, 11.07, 23.96], [-5.24, 8.96, 23.76], [6.15, 9.61, 22.51], [-3.01, 11.91, 22.35], [1.59, 2.75, 21.88], [1.24, 12.96, 33.27], [1.35, 15.23, 33.12], [-0.95, 14.68, 32.86], [0.22, 16.71, 31.68], [-4.31, 7.32, 31.28], [1.39, 14.05, 31.01], [-0.86, 14.7, 29.78], [-1.96, 12.66, 29.49], [-5.38, 7.71, 29.21], [1.47, 14.13, 27.97], [-0.79, 13.57, 27.68], [-0.77, 15.91, 27.39], [-5.3, 7.76, 26.15], [0.36, 14.46, 25.92], [-1.89, 13.92, 25.58], [-0.64, 15.95, 24.37], [-5.15, 6.64, 23.95], [0.48, 13.37, 23.76], [-1.8, 13.94, 22.56], [-4.09, 7.45, 22.41], [0.49, 15.64, 21.93], [0.1, 8.58, 33.27], [0.22, 10.85, 33.12], [-2.08, 10.3, 32.86], [-0.91, 12.33, 31.68], [1.37, 11.7, 31.28], [0.26, 9.67, 31.01], [-2.0, 10.32, 29.78], [-3.1, 8.28, 29.49], [0.29, 12.09, 29.21], [0.33, 9.75, 27.97], [-1.93, 9.19, 27.68], [-1.91, 11.53, 27.39], [0.36, 12.15, 26.18], [-0.77, 10.1, 25.91], [-3.03, 9.53, 25.57], [-1.84, 11.57, 24.36], [0.45, 11.06, 24.11], [-0.73, 9.01, 23.79], [-3.04, 9.63, 22.46], [1.58, 11.88, 22.38], [-0.67, 11.37, 22.05], [-1.03, 4.2, 33.27], [-0.92, 6.47, 33.12], [-3.22, 5.92, 32.86], [-2.05, 7.95, 31.68], [0.23, 7.32, 31.28], [-0.88, 5.29, 31.01], [-3.13, 5.94, 29.78], [2.58, 12.66, 29.49], [-0.84, 7.71, 29.21], [-0.8, 5.37, 27.97], [-3.06, 4.81, 27.68], [-3.04, 7.15, 27.39], [-0.77, 7.76, 26.16], [-1.9, 5.7, 25.91], [2.66, 13.93, 25.57], [-2.93, 7.18, 24.34], [-0.64, 6.66, 23.99], [-1.83, 4.61, 23.78], [2.73, 13.91, 22.36], [0.39, 7.53, 22.47], [-1.76, 7.02, 21.93], [4.64, 8.58, 33.27], [4.76, 10.85, 33.12], [2.46, 10.3, 32.86], [3.63, 12.33, 31.68], [-0.9, 2.94, 31.28], [4.8, 9.67, 31.01], [2.54, 10.32, 29.78], [1.44, 8.28, 29.49], [-1.97, 3.33, 29.21], [4.87, 9.75, 27.97], [2.61, 9.19, 27.68], [2.63, 11.53, 27.39], [-1.9, 3.37, 26.15], [3.76, 10.08, 25.93], [1.51, 9.54, 25.61], [2.75, 11.58, 24.39], [-1.76, 2.29, 23.97], [3.88, 8.99, 23.8], [1.59, 9.64, 22.72], [-0.73, 3.12, 22.36], [3.84, 11.29, 21.97], [-3.3, 12.96, 33.27], [3.62, 6.47, 33.12], [1.32, 5.92, 32.86], [2.49, 7.95, 31.68], [4.77, 7.32, 31.28], [3.66, 5.29, 31.01], [1.41, 5.94, 29.78], [0.31, 3.9, 29.49], [3.7, 7.71, 29.21], [3.74, 5.37, 27.97], [1.48, 4.81, 27.68], [1.5, 7.15, 27.39], [3.78, 7.75, 26.17], [2.63, 5.69, 25.93], [0.38, 5.15, 25.56], [1.59, 7.18, 24.39], [3.93, 6.67, 23.97], [2.71, 4.64, 23.75], [0.43, 5.21, 22.39], [4.94, 7.46, 22.5], [2.68, 7.03, 21.98]], "relaxed_positions_A": [[3.41, 8.43, 7.05], [0.0, 12.08, 7.53], [-1.71, 10.2, 8.2], [5.11, 7.22, 8.72], [3.41, 5.17, 9.08], [-0.0, 8.92, 9.91], [-1.7, 11.4, 10.58], [-1.7, 15.12, 11.23], [-0.0, 13.14, 11.72], [-3.4, 10.14, 12.3], [5.11, 8.16, 12.83], [-1.7, 11.88, 13.48], [3.4, 5.56, 14.2], [0.0, 9.28, 14.84], [5.11, 7.31, 15.37], [-1.7, 13.07, 15.94], [-3.39, 11.09, 16.49], [-0.01, 14.78, 17.08], [5.09, 8.64, 17.68], [-1.7, 12.22, 18.54], [0.07, 10.22, 18.9], [3.45, 7.28, 19.42], [-1.61, 14.13, 20.11], [-1.49, 9.4, 20.67], [0.0, 8.43, 7.05], [-3.4, 12.08, 7.53], [-5.11, 10.2, 8.2], [1.7, 7.22, 8.72], [0.0, 5.17, 9.08], [-3.41, 8.92, 9.91], [1.7, 2.64, 10.58], [1.7, 6.36, 11.23], [-3.41, 13.14, 11.72], [0.0, 1.38, 12.3], [1.7, 8.16, 12.83], [1.7, 3.12, 13.48], [0.0, 5.56, 14.2], [-3.4, 9.28, 14.84], [1.7, 7.31, 15.37], [1.71, 4.33, 15.96], [-0.01, 2.38, 16.46], [3.42, 6.01, 17.08], [1.71, 8.49, 17.75], [1.74, 3.47, 18.55], [-3.46, 10.21, 19.02], [0.03, 7.28, 19.71], [1.69, 5.35, 20.24], [-5.29, 9.25, 20.8], [0.0, 17.19, 7.05], [3.4, 12.08, 7.53], [1.7, 10.2, 8.2], [-5.11, 7.22, 8.72], [0.0, 13.93, 9.08], [3.4, 8.92, 9.91], [1.7, 11.4, 10.58], [1.7, 15.12, 11.23], [3.4, 13.14, 11.72], [0.0, 10.14, 12.3], [-5.11, 8.16, 12.83], [1.7, 11.88, 13.48], [0.0, 14.32, 14.2], [3.4, 9.28, 14.84], [-5.11, 7.31, 15.37], [1.7, 13.1, 15.94], [-0.0, 11.1, 16.44], [-3.42, 6.11, 17.18], [-5.09, 8.57, 17.8], [1.69, 12.26, 18.52], [3.43, 10.32, 18.85], [-0.06, 16.13, 19.36], [1.63, 14.18, 20.15], [1.87, 9.13, 20.47], [-3.4, 8.43, 7.05], [0.0, 3.32, 7.53], [5.1, 10.2, 8.2], [-1.7, 7.22, 8.72], [-3.4, 5.17, 9.08], [-0.0, 0.16, 9.91], [-1.7, 2.64, 10.58], [-1.7, 6.36, 11.23], [-0.0, 4.38, 11.72], [3.4, 10.14, 12.3], [-1.7, 8.16, 12.83], [-1.7, 3.12, 13.48], [-3.4, 5.56, 14.2], [0.0, 0.52, 14.84], [-1.7, 7.31, 15.37], [-1.7, 4.36, 15.96], [3.4, 11.16, 16.39], [0.01, 6.09, 17.16], [-1.74, 8.41, 17.92], [-1.68, 3.58, 18.58], [-0.04, 1.57, 18.94], [-3.58, 7.36, 19.89], [-1.83, 4.74, 20.99], [5.0, 9.08, 20.49], [-4.46, 8.68, 33.39], [-4.34, 10.96, 33.24], [0.17, 1.65, 32.98], [1.34, 3.67, 31.81], [-3.19, 11.8, 31.4], [-4.3, 9.78, 31.13], [0.26, 1.67, 29.9], [5.96, 8.39, 29.61], [2.55, 3.44, 29.33], [-4.22, 9.86, 28.1], [-6.49, 9.29, 27.81], [0.34, 2.87, 27.51], [-4.19, 12.24, 26.25], [-5.34, 10.2, 26.03], [6.04, 9.68, 25.67], [0.48, 2.94, 24.44], [-4.04, 11.19, 24.04], [-5.23, 9.1, 23.91], [6.15, 9.73, 22.6], [-3.02, 12.0, 22.55], [1.58, 2.79, 22.05], [1.22, 13.06, 33.39], [1.33, 15.34, 33.24], [-0.97, 14.79, 32.98], [0.21, 16.82, 31.81], [-4.32, 7.42, 31.4], [1.37, 14.16, 31.13], [-0.88, 14.81, 29.9], [-1.98, 12.77, 29.61], [-5.4, 7.82, 29.33], [1.45, 14.24, 28.1], [-0.81, 13.67, 27.81], [-0.79, 16.01, 27.51], [-5.32, 7.86, 26.26], [0.34, 14.56, 26.05], [-1.91, 14.05, 25.68], [-0.64, 16.06, 24.5], [-5.15, 6.78, 24.06], [0.46, 13.52, 23.87], [-1.8, 14.07, 22.6], [-4.08, 7.58, 22.52], [0.53, 15.83, 22.03], [0.08, 8.68, 33.39], [0.2, 10.96, 33.24], [-2.1, 10.41, 32.98], [-0.93, 12.44, 31.81], [1.35, 11.8, 31.4], [0.24, 9.78, 31.13], [-2.01, 10.43, 29.9], [-3.12, 8.39, 29.61], [0.28, 12.2, 29.33], [0.32, 9.86, 28.1], [-1.95, 9.29, 27.81], [-1.93, 11.63, 27.51], [0.35, 12.25, 26.26], [-0.8, 10.19, 26.06], [-3.05, 9.66, 25.67], [-1.81, 11.68, 24.48], [0.49, 11.22, 24.13], [-0.71, 9.14, 23.91], [-3.01, 9.72, 22.57], [1.54, 11.98, 22.57], [-0.7, 11.52, 22.12], [-1.05, 4.3, 33.39], [-0.94, 6.58, 33.24], [-3.24, 6.03, 32.98], [-2.06, 8.05, 31.81], [0.22, 7.42, 31.4], [-0.9, 5.4, 31.13], [-3.15, 6.05, 29.9], [2.56, 12.77, 29.61], [-0.86, 7.82, 29.33], [-0.82, 5.48, 28.1], [-3.08, 4.91, 27.81], [-3.06, 7.25, 27.51], [-0.78, 7.86, 26.27], [-1.93, 5.81, 26.05], [2.64, 14.06, 25.67], [-2.92, 7.3, 24.45], [-0.62, 6.79, 24.06], [-1.82, 4.77, 23.91], [2.73, 14.03, 22.47], [0.39, 7.62, 22.59], [-1.76, 7.15, 22.01], [4.62, 8.68, 33.39], [4.74, 10.96, 33.24], [2.44, 10.41, 32.98], [3.61, 12.44, 31.81], [-0.92, 3.04, 31.4], [4.78, 9.78, 31.13], [2.53, 10.43, 29.9], [1.42, 8.39, 29.61], [-1.99, 3.44, 29.33], [4.85, 9.86, 28.1], [2.59, 9.29, 27.81], [2.61, 11.63, 27.51], [-1.91, 3.48, 26.27], [3.74, 10.19, 26.05], [1.5, 9.67, 25.7], [2.76, 11.7, 24.49], [-1.75, 2.44, 24.08], [3.87, 9.13, 23.91], [1.59, 9.72, 22.78], [-0.74, 3.25, 22.44], [3.84, 11.43, 22.07], [-3.32, 13.06, 33.39], [3.6, 6.58, 33.24], [1.3, 6.03, 32.98], [2.48, 8.05, 31.81], [4.76, 7.42, 31.4], [3.64, 5.4, 31.13], [1.39, 6.05, 29.9], [0.29, 4.01, 29.61], [3.68, 7.82, 29.33], [3.72, 5.48, 28.1], [1.46, 4.91, 27.81], [1.48, 7.25, 27.51], [3.75, 7.86, 26.27], [2.6, 5.8, 26.05], [0.36, 5.28, 25.66], [1.6, 7.3, 24.52], [3.92, 6.8, 24.07], [2.72, 4.77, 23.86], [0.46, 5.34, 22.48], [4.95, 7.6, 22.61], [2.66, 7.14, 22.09]], "largest_force_eV_per_A": 0.016}, "notes_on_the_results": {"warnings": ["NbAs₂ has few states at its Fermi level, which its faces, strain or doping can therefore move, and it's calculated without spin–orbit coupling.", "The crystals have begun to react or mix, and the values include that. These atoms have lost at least half of their shortest bonds to their own crystal, and are bonded to the other: 1 As of NbAs₂ (from Nb to B)."]}, "run_times": ["structure search with the learned potential PET-MAD and D3 (222 atoms): 344 s on 16 vCPUs (AMD EPYC).", "r²SCAN+rVV10 relaxation of a slab in our DFT code, 3 runs (96 to 222 atoms): 223 to 2,509 s each on 16 vCPUs (Intel Xeon).", "r²SCAN+rVV10 single point of a slab in our DFT code (222 atoms): 728 s on 60 vCPUs (Intel Xeon).", "r²SCAN+rVV10 single point of a slab in our DFT code, 2 runs (96 to 126 atoms): 145 to 277 s each on 16 vCPUs (Intel Xeon)."]}